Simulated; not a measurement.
{"formula": "TiTa3Cr8", "space_group": "R3m", "property": "electric field gradients and quadrupole couplings", "method": {"name": "r²SCAN", "program": "dft", "known_error": "In our tests on 74 crystals, 83 quadrupole couplings of various elements lay typically 10% from the measured ones, and within 25% four times in five, though small ones can be far off."}, "notes": ["The gradients are for atoms at rest. Vzz is the tensor's principal value of largest size. A coupling is the size of eQVzz/h, for the isotope's tabulated quadrupole moment Q (Stone, IAEA, INDC(NDS)-0833, 2021). A site's number counts its element's sites in the structure's order.", "Spin–orbit coupling is left out, which can move the gradients at and beside Ta. In our tests it moved some heavy elements' by next to nothing, and Bi's in Bi₂Se₃ by over half.", "The remaining notes are on the crystal's structure and ground state.", "r²SCAN puts the magnetic metals Cr, Fe and Co too low in energy beside many of their compounds, so one that has been made can seem unstable, most of all where that element is among its competing phases."], "values": {"sites": {"Ti": {"Vzz_1e21_V_per_m2": -0.02}, "Ta1": {"Vzz_1e21_V_per_m2": 2.77, "asymmetry": 0.0, "isotope": "181Ta", "quadrupole_coupling_size_MHz": 213, "highest_NQR_line_MHz": 45.6}, "Ta2": {"Vzz_1e21_V_per_m2": 0.09, "asymmetry": 0.0, "isotope": "181Ta", "quadrupole_coupling_size_MHz": 6.93, "highest_NQR_line_MHz": 1.49}, "Ta3": {"Vzz_1e21_V_per_m2": -2.67, "asymmetry": 0.0, "isotope": "181Ta", "quadrupole_coupling_size_MHz": 205, "highest_NQR_line_MHz": 43.8}, "Cr1": {"Vzz_1e21_V_per_m2": -1.44, "asymmetry": 0.0, "isotope": "53Cr", "quadrupole_coupling_size_MHz": 5.21, "highest_NQR_line_MHz": 2.6}, "Cr2": {"Vzz_1e21_V_per_m2": -1.36, "asymmetry": 0.0, "isotope": "53Cr", "quadrupole_coupling_size_MHz": 4.93, "highest_NQR_line_MHz": 2.46}, "Cr3": {"Vzz_1e21_V_per_m2": -1.48, "asymmetry": 0.41, "isotope": "53Cr", "quadrupole_coupling_size_MHz": 5.37, "highest_NQR_line_MHz": 2.76}, "Cr4": {"Vzz_1e21_V_per_m2": -1.38, "asymmetry": 0.4, "isotope": "53Cr", "quadrupole_coupling_size_MHz": 5.0, "highest_NQR_line_MHz": 2.57}}}, "structure": {"cell": {"a": 4.861, "c": 23.814}, "sites": [["Ti", "3a", 0, 0, 0], ["Ta", "3a", 0, 0, 0.1243], ["Ta", "3a", 0, 0, 0.4998], ["Ta", "3a", 0, 0, 0.6255], ["Cr", "3a", 0, 0, 0.3124], ["Cr", "3a", 0, 0, 0.8124], ["Cr", "9b", 0.1665, 0.8335, 0.8961], ["Cr", "9b", 0.1669, 0.8331, 0.3954]], "relaxed_in": "r²SCAN", "starting_structure": "a guess, made by putting other elements into another crystal's structure, and relaxing or resizing it with learned potentials"}, "ground_state": {"method": "r²SCAN", "program": "dft", "energy_above_hull_meV_per_atom": 55, "magnetic_order": "none"}, "notes_on_the_results": {"notes": ["At Ta1, Ta2, Ta3, Cr1, Cr2, Cr3 and Cr4, a coarser mesh of k-points may change the gradient by up to a quarter, or by 0.04 × 10²¹ V/m² where it is small.", "At Ti the asymmetry comes out as 0.00, with Vzz along c (towards a neighbouring Ta), and 49Ti's coupling and highest NQR line as 0.127 and 0.027 MHz. Only Vzz is given as a value, and it shows only that the gradient is near zero, since in a metal so small a one may be mostly the k-mesh's noise."]}, "run_times": {"this_property": ["r²SCAN single point with electric field gradients (12 atoms, 1,323 k-points): 20 s on 16 vCPUs (AMD EPYC).", "r²SCAN single point with electric field gradients (12 atoms, 500 k-points): 42 s on 4 vCPUs (AMD EPYC).", "Together these used 8.1 vCPU-minutes."]}}